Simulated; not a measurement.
{"formula": "Ba7Sn(BO3)6", "space_group": "R-3", "property": "Bader charges", "method": {"name": "r²SCAN, with Bader's analysis of the density", "program": "our DFT code", "known_error": "In our tests on over 100 crystals, our DFT code's and VASP's mean charges of an element differed by 0.01 e in the median, and by about 0.3 e at most, in perchlorates, where our DFT code's match a calculation with all the electrons."}, "notes": ["Sites are numbered by element in the order of the structure's list, and are given only where an element's atoms differ by 0.05 e or more.", "A Bader charge is not an oxidation state: in a salt it's usually smaller, and in an alloy it also counts how the atoms share the space.", "Our own script averages the atoms' charges, and gives any maximum of the density on a bond between two like atoms of a non-metal or metalloid to those atoms.", "The values leave out spin–orbit coupling.", "The remaining notes are on the crystal's structure and ground state.", "The gap in r²SCAN is typically 20 to 30% too narrow, by our tests."], "structure": {"cell": {"a": 13.11, "c": 9.603}, "sites": [["Ba", "3a", 0, 0, 0], ["Ba", "18f", 0.0357, 0.4665, 0.3037], ["Sn", "3b", 0, 0, 0.5], ["B", "18f", 0.0571, 0.1913, 0.2518], ["O", "18f", 0.0067, 0.2537, 0.2021], ["O", "18f", 0.0315, 0.1494, 0.3907], ["O", "18f", 0.0383, 0.866, 0.1755]], "relaxed_in": "r²SCAN", "starting_structure": "a measured one from the Crystallography Open Database"}, "values": {"mean_charges_e": {"Ba": 1.63, "Sn": 2.61, "B": 2.39, "O": -1.58}, "charges_of_unlike_sites_e": {"O1": -1.6, "O2": -1.53, "O3": -1.6}, "mean_basin_volumes_Å3": {"Ba": 24.1, "Sn": 10.1, "B": 1.7, "O": 16.0}}, "ground_state": {"method": "r²SCAN", "program": "our DFT code", "energy_above_hull_meV_per_atom": 0, "magnetic_order": "none"}, "run_times": {"this_property": ["Our DFT code, r²SCAN single point with Bader charges (32 atoms, 100 k-points): 21 s on 16 vCPUs (AMD EPYC)."]}}